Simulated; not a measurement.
{"material": "amorphous SiO₂/largely crystalline HfO₂ with an oxide layer of 75% Be and 25% Y", "family": "dipole layers between amorphous silica and largely crystalline hafnia", "design": {"dopant": "Be", "codopant": "Y", "share": 25}, "added_cations_1e14_per_cm2": {"Be": 5.44, "Y": 1.81}, "method": "Learned potentials made this structure. NEP89 quenched the two films, and PET-MAD relaxed them, and then, with every mass set to 25 u, melted the middle of the stack at 5000 K, held it at 3200 K for 4.5 ps, cooled it to 1400 K in 9 ps and then to 100 K, and relaxed it. r²SCAN at 500 eV (PAW, Γ point, dipole correction) then relaxed it for up to 12 steps, towards 0.12 eV/Å. Atoms tagged 0 stayed where the potentials put them, and those tagged 2 moved as one body. The undoped stacks' and crystalline oxides' values were calculated beforehand in the DFT code, with the same PAW files. A threshold shift is the vacuum step of a blank, which is the same stack with a layer of HfO₂, less this stack's.", "check_against_measurements": "This method missed its check: for six elements, differences between mean shifts were 0.32 V off, where 0.25 was allowed and predicting no change gives 0.44. That supports a large change's direction, and not its size. The other quantities are unchecked. No measured shift was compared for Be. Measured with Y alone, in other stacks: −0.14 V for 0.1 nm of its oxide, and −0.22 V for 0.7 nm (Zheng et al., IEEE Transactions on Electron Devices, 2022).", "limits": "There is no silicon channel, gate metal or fixed charge, and the layer was put at the interface by hand. The potentials have no explicit long-range electrostatics. PET-MAD's energies favour large dipoles more than r²SCAN's do, so it probably exaggerates differences between layers. The slab's free faces can set its gap. The melt's height is fixed by an assumed volume for each oxide, which the added thickness mostly repeats.", "note": "This is one small glass. Its step scatters from glass to glass by 0.6 to 1.2 V, depending on the layer, so only the mean of many is a prediction. A state's shares are as the DFT code divides it among the atoms, and another division would give other shares.", "zero_of_the_shifts": "The blank only adds HfO₂ to HfO₂, which should shift nothing, yet its vacuum step lies 0.26 ± 0.05 V from that of the stack with no layer, for an unknown cause. So the zero of these shifts is unsure by about that much, and those from the blank were mostly more negative than the measured ones. This layer's mean shift is negative from the blank and positive from the stack with no layer, so the calculation doesn't show which way it moves a threshold.", "threshold_shift_of_all_cells_V": {"mean": -0.084, "standard_error": 0.073, "cells": 128, "mean_from_the_stack_with_no_layer": 0.18}, "r2SCAN": {"vacuum_step_hafnia_less_silica_eV": -1.625, "slab_gap_eV": 3.873, "highest_filled_state_shares": {"O": 0.94, "Si": 0.03, "Hf": 0.0, "Be": 0.03, "Y": 0.0}, "lowest_empty_state_shares": {"O": 0.39, "Si": 0.0, "Hf": 0.58, "Be": 0.03, "Y": 0.0}, "threshold_shift_V": 0.48, "largest_force_left_eV_per_angstrom": 0.112, "dopants": {"Be": {"effective_coordination_number": 3.03, "oxygen_bond_angstrom": 1.57, "share_of_its_oxygens_on_Si": 0.62, "share_of_its_oxygens_on_Hf": 0.44}, "Y": {"effective_coordination_number": 5.21, "oxygen_bond_angstrom": 2.264, "share_of_its_oxygens_on_Si": 0.3, "share_of_its_oxygens_on_Hf": 0.7}}, "Si_O_Si_bridges": 41, "oxygens_on_one_Si": 14, "O_O_bonds": 0}, "structure_from_the_learned_potentials": {"cell_angstrom": [10.5, 10.5, 28.0], "elements": "O O O O O O O O O Si O O Si Si O Si Si Si O O O O O O O Si O O O O O Si O O O O O O O O O O Si Si Si O Si O O O Si O O O Si Si O O Si Si Si O Si O Si Si O O Si O Si Si O Hf O O Hf Hf Hf O O Hf Hf O O O O Hf O O O O Hf Hf Hf Hf Hf O O O O Hf Hf O O O Hf O Hf O O O Hf Hf O O Hf O O Hf O Hf O O O Hf Hf O O O O O O Hf O O O O O O O O O O Be O Be Be O O O Y Y O O O Be O O Be Be", "tags": "01101110110101000101001000100111001000011100110111111101000100000100111121112212122111121122111111222112222212221121222222121221111122122212111111111111111111111", "positions_angstrom": [[2.528, 2.356, 7.838], [2.7, 8.651, 10.685], [0.74, 1.534, 12.658], [9.384, 2.866, 5.565], [4.274, 10.12, 12.153], [8.163, 2.299, 16.427], [1.064, 8.879, 15.463], [5.701, 1.542, 8.223], [4.976, 1.818, 10.752], [1.564, 7.777, 9.979], [9.777, 0.232, 5.835], [1.257, 6.306, 10.636], [1.121, 2.605, 8.612], [1.319, 2.657, 11.708], [4.651, 5.591, 5.295], [5.046, 5.304, 8.449], [5.757, 1.38, 6.61], [9.399, 9.521, 9.862], [10.267, 6.33, 7.65], [2.167, 5.503, 13.885], [6.161, 8.542, 7.953], [0.676, 4.146, 8.455], [4.35, 7.41, 12.232], [8.3, 8.687, 6.283], [2.06, 7.514, 8.436], [2.782, 2.344, 6.219], [7.201, 6.691, 9.503], [6.246, 7.569, 5.51], [6.214, 5.723, 7.418], [9.361, 0.404, 10.744], [0.17, 8.594, 10.234], [0.02, 5.44, 11.192], [2.756, 3.814, 5.531], [6.211, 10.37, 6.136], [7.48, 2.255, 10.264], [10.495, 1.789, 7.77], [9.468, 9.701, 8.289], [2.093, 6.323, 6.126], [4.251, 1.66, 5.997], [5.403, 8.747, 10.269], [1.404, 2.172, 10.144], [7.934, 8.95, 10.114], [6.706, 8.83, 6.456], [8.045, 3.649, 6.151], [4.2, 8.717, 11.299], [1.261, 4.16, 16.12], [3.29, 5.213, 6.114], [9.823, 6.143, 12.454], [2.677, 3.218, 12.4], [4.623, 6.059, 9.828], [5.321, 0.851, 12.024], [5.725, 3.923, 9.141], [10.308, 7.407, 17.417], [9.585, 4.138, 14.348], [1.117, 7.121, 7.165], [8.064, 1.17, 11.343], [1.428, 1.684, 5.57], [7.371, 4.934, 5.323], [9.78, 4.975, 8.417], [3.218, 4.282, 13.498], [6.162, 5.963, 5.812], [6.855, 2.518, 6.175], [9.676, 9.382, 6.718], [8.59, 4.231, 7.591], [10.389, 1.69, 6.139], [6.666, 8.18, 9.449], [3.717, 4.89, 7.644], [0.492, 8.458, 6.473], [9.479, 5.71, 13.984], [9.315, 5.306, 10.006], [5.95, 2.409, 9.575], [10.327, 7.932, 15.882], [3.51, 9.107, 22.705], [3.425, 4.22, 16.872], [0.055, 6.492, 15.021], [3.691, 3.732, 14.945], [1.76, 2.706, 22.275], [1.761, 7.956, 22.272], [7.168, 1.933, 14.463], [7.012, 6.666, 22.641], [10.329, 2.553, 17.988], [3.51, 5.292, 21.174], [5.261, 7.955, 22.273], [7.364, 0.049, 15.034], [5.531, 1.707, 13.393], [7.107, 2.694, 18.781], [8.547, 1.737, 12.877], [0.014, 0.042, 21.174], [4.697, 8.172, 17.677], [2.483, 6.224, 16.458], [0.008, 3.857, 22.698], [5.259, 9.422, 20.885], [1.575, 1.48, 18.528], [5.407, 1.321, 18.535], [5.393, 6.63, 18.551], [8.698, 1.406, 18.618], [6.781, 3.947, 17.228], [3.931, 9.176, 15.32], [0.011, 6.668, 22.641], [3.512, 1.417, 22.647], [1.761, 4.171, 20.883], [6.29, 5.503, 13.845], [3.367, 9.645, 17.153], [8.763, 9.426, 20.881], [1.763, 1.444, 20.693], [8.764, 6.697, 20.687], [8.76, 2.704, 22.268], [0.012, 9.109, 22.699], [9.898, 3.6, 16.308], [7.008, 3.855, 22.694], [5.257, 1.443, 20.687], [7.012, 1.416, 22.638], [8.761, 6.452, 18.494], [1.732, 6.692, 18.43], [5.26, 6.694, 20.689], [7.113, 0.165, 19.01], [5.259, 2.705, 22.268], [8.76, 4.174, 20.88], [8.766, 1.446, 20.685], [0.01, 5.291, 21.173], [1.763, 6.693, 20.689], [7.011, 0.039, 21.172], [10.381, 0.282, 19.075], [3.511, 3.858, 22.7], [2.137, 8.535, 18.296], [7.01, 5.291, 21.172], [3.511, 0.04, 21.178], [0.07, 5.599, 19.1], [3.481, 0.456, 18.95], [5.257, 0.088, 17.036], [3.497, 5.688, 18.954], [8.682, 4.969, 17.062], [1.764, 9.42, 20.881], [8.762, 7.958, 22.269], [2.593, 3.098, 18.244], [3.51, 6.666, 22.644], [0.011, 1.416, 22.644], [5.258, 4.172, 20.878], [6.668, 3.866, 15.011], [7.011, 9.107, 22.698], [1.779, 0.551, 16.715], [4.509, 4.997, 12.791], [7.035, 5.338, 19.038], [5.502, 7.011, 14.813], [8.83, 10.113, 15.114], [8.931, 8.676, 15.591], [4.96, 5.982, 11.391], [7.563, 5.836, 10.623], [5.275, 5.324, 17.031], [7.24, 7.583, 17.803], [6.816, 0.228, 11.746], [3.453, 7.423, 14.312], [6.267, 8.784, 16.087], [8.047, 6.311, 14.28], [10.074, 0.554, 14.861], [5.053, 2.836, 17.257], [0.869, 10.429, 15.611], [6.661, 5.672, 11.829], [0.334, 3.944, 11.6], [1.498, 5.523, 15.356], [10.046, 1.283, 13.462]]}, "structure_after_r2SCAN": {"cell_angstrom": [10.5, 10.5, 28.0], "elements": "O O O O O O O O O Si O O Si Si O Si Si Si O O O O O O O Si O O O O O Si O O O O O O O O O O Si Si Si O Si O O O Si O O O Si Si O O Si Si Si O Si O Si Si O O Si O Si Si O Hf O O Hf Hf Hf O O Hf Hf O O O O Hf O O O O Hf Hf Hf Hf Hf O O O O Hf Hf O O O Hf O Hf O O O Hf Hf O O Hf O O Hf O Hf O O O Hf Hf O O O O O O Hf O O O O O O O O O O Be O Be Be O O O Y Y O O O Be O O Be Be", "tags": "01101110110101000101001000100111001000011100110111111101000100000100111121112212122111121122111111222112222212221121222222121221111122122212111111111111111111111", "positions_angstrom": [[2.528, 2.356, 7.838], [2.649, 8.682, 10.663], [0.724, 1.519, 12.628], [9.384, 2.866, 5.565], [4.217, 10.16, 12.078], [8.135, 2.217, 16.271], [0.99, 8.813, 15.224], [5.701, 1.542, 8.223], [4.944, 1.866, 10.706], [1.536, 7.772, 9.968], [9.777, 0.232, 5.835], [1.252, 6.302, 10.64], [1.121, 2.605, 8.612], [1.305, 2.615, 11.656], [4.651, 5.591, 5.295], [5.046, 5.304, 8.449], [5.757, 1.38, 6.61], [9.376, 9.504, 9.854], [10.267, 6.33, 7.65], [2.038, 5.412, 13.683], [6.161, 8.542, 7.953], [0.676, 4.146, 8.455], [4.322, 7.429, 12.15], [8.3, 8.687, 6.283], [2.06, 7.514, 8.436], [2.782, 2.344, 6.219], [7.209, 6.707, 9.505], [6.246, 7.569, 5.51], [6.214, 5.723, 7.418], [9.344, 0.392, 10.722], [0.122, 8.549, 10.234], [0.011, 5.418, 11.159], [2.756, 3.814, 5.531], [6.211, 10.37, 6.136], [7.474, 2.261, 10.206], [10.495, 1.789, 7.77], [9.468, 9.701, 8.289], [2.093, 6.323, 6.126], [4.251, 1.66, 5.997], [5.37, 8.779, 10.23], [1.375, 2.105, 10.114], [7.9, 8.975, 10.113], [6.706, 8.83, 6.456], [8.045, 3.649, 6.151], [4.159, 8.749, 11.247], [1.204, 4.128, 15.987], [3.29, 5.213, 6.114], [9.725, 6.107, 12.372], [2.701, 3.136, 12.279], [4.608, 6.091, 9.792], [5.263, 0.883, 11.962], [5.738, 3.946, 9.135], [10.204, 7.41, 17.208], [9.511, 4.059, 14.212], [1.117, 7.121, 7.165], [8.032, 1.164, 11.273], [1.428, 1.684, 5.57], [7.371, 4.934, 5.323], [9.78, 4.975, 8.417], [3.163, 4.257, 13.344], [6.162, 5.963, 5.812], [6.855, 2.518, 6.175], [9.676, 9.382, 6.718], [8.59, 4.231, 7.591], [10.389, 1.69, 6.139], [6.645, 8.186, 9.449], [3.717, 4.89, 7.644], [0.492, 8.458, 6.473], [9.37, 5.633, 13.882], [9.306, 5.285, 9.984], [5.942, 2.429, 9.548], [10.246, 7.883, 15.657], [3.388, 9.011, 22.421], [3.351, 4.192, 16.729], [-0.022, 6.41, 14.875], [3.661, 3.759, 14.792], [1.639, 2.61, 21.991], [1.639, 7.859, 21.989], [7.127, 1.892, 14.336], [6.891, 6.57, 22.358], [10.241, 2.508, 17.85], [3.388, 5.195, 20.891], [5.139, 7.858, 21.99], [7.29, -0.001, 14.865], [5.455, 1.734, 13.327], [7.01, 2.609, 18.566], [8.519, 1.758, 12.775], [-0.108, -0.055, 20.89], [4.593, 8.148, 17.422], [2.4, 6.212, 16.211], [-0.113, 3.761, 22.415], [5.138, 9.325, 20.602], [1.457, 1.395, 18.28], [5.283, 1.264, 18.272], [5.302, 6.606, 18.278], [8.576, 1.294, 18.321], [6.699, 3.905, 17.053], [3.82, 9.147, 15.059], [-0.11, 6.571, 22.357], [3.39, 1.321, 22.364], [1.64, 4.074, 20.599], [6.19, 5.448, 13.768], [3.258, 9.607, 16.887], [8.641, 9.329, 20.598], [1.641, 1.348, 20.409], [8.642, 6.6, 20.403], [8.639, 2.608, 21.984], [-0.11, 9.012, 22.415], [9.848, 3.553, 16.177], [6.886, 3.759, 22.41], [5.136, 1.346, 20.403], [6.89, 1.319, 22.354], [8.662, 6.42, 18.243], [1.619, 6.656, 18.174], [5.139, 6.597, 20.406], [6.983, 0.075, 18.726], [5.137, 2.609, 21.984], [8.638, 4.077, 20.596], [8.644, 1.349, 20.402], [-0.112, 5.194, 20.889], [1.642, 6.596, 20.406], [6.889, -0.057, 20.888], [10.251, 0.169, 18.786], [3.389, 3.762, 22.417], [2.036, 8.487, 18.044], [6.888, 5.194, 20.889], [3.389, -0.056, 20.895], [-0.041, 5.527, 18.818], [3.377, 0.358, 18.693], [5.131, 0.083, 16.743], [3.383, 5.601, 18.655], [8.602, 4.923, 16.849], [1.642, 9.323, 20.597], [8.64, 7.861, 21.986], [2.54, 2.973, 18.036], [3.389, 6.569, 22.361], [-0.111, 1.32, 22.361], [5.136, 4.076, 20.595], [6.625, 3.804, 14.885], [6.89, 9.01, 22.414], [1.675, 0.509, 16.453], [4.424, 5.017, 12.649], [6.93, 5.284, 18.776], [5.391, 6.974, 14.677], [8.743, 10.043, 14.906], [8.853, 8.598, 15.321], [4.925, 6.005, 11.333], [7.546, 5.825, 10.607], [5.209, 5.291, 16.791], [7.127, 7.54, 17.565], [6.764, 0.258, 11.695], [3.329, 7.348, 14.176], [6.161, 8.754, 15.848], [7.948, 6.23, 14.218], [9.974, 0.484, 14.693], [4.967, 2.819, 17.053], [0.787, 10.365, 15.357], [6.621, 5.628, 11.782], [0.35, 3.926, 11.553], [1.418, 5.459, 15.162], [9.982, 1.268, 13.346]]}, "run_times": ["melt and quench of 2 cells with the learned potential PET-MAD, 64 runs (161 atoms): 2,073 to 7,025 s each on 4 vCPUs (AMD EPYC, Intel Xeon).", "r²SCAN relaxation, 128 runs (161 atoms): 112 to 794 s each on 16 vCPUs (AMD EPYC, Intel Xeon).", "HSE06 single point, 4 runs (161 atoms): 350 to 705 s each on 16 vCPUs (AMD EPYC, Intel Xeon)."]}